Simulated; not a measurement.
{"fragment": "SiH3", "formula": "SiH3", "covered_by": "acac*, 3 in the cell, or 1.8 a nm²", "abbreviations": {"acac": "acetylacetonate, C5H7O2"}, "face": "Ru(10-15)", "about": "Part of a network of reactions for the thermal atomic layer deposition of Ru on itself. The slab was cut from the crystal at rev-vdW-DF2's lattice (a = 2.711, c = 4.276 Å), and is 7.2 Å thick, with its lowest 50% of atoms held. It has narrow (0001) terraces, between steps of both close-packed sorts. In rev-vdW-DF2's tests of this slab with Cl, CO and an adatom, a finer k-mesh than the energies' moved an energy of adsorption by up to 0.01 eV (0.6%), a wider cell (where the site was the same) by 0.01 eV (0.6%), and more held layers by 0.13 eV (7.0%), where the percentages are of those energies' mean size.", "method": "Plane-wave PAW DFT in our DFT code. rev-vdW-DF2 made the structures and vibrations, from starts that learned potentials proposed, and r²SCAN+rVV10, optB88-vdW and RPBE are single points on those structures. optB88-vdW is close kin to rev-vdW-DF2, so their agreement shows little. RPBE has no dispersion, so it binds large fragments too weakly, to the slab and to each other. A star marks what is adsorbed. Energies are electronic, with no zero-point energy unless they say so. PET-MAD ran with D3 dispersion. The slab is Ru100, with its lowest 50 atoms held, in a cell of 1.69 nm² by 25 Å, with a dipole correction. Its k-mesh is 2×2 shifted for structures and 2×2 shifted for energies, which are extrapolated from a Gaussian smearing of 0.2 eV. Each energy had a search for lower electronic states. rev-vdW-DF2's also tested for a magnet, and the other methods have spin only where it found one. In a bond or a structure the slab's atoms are marked (s) and the layer's (l), and z is from the slab's highest atom under the layer alone. Atoms count as bonded within 1.22 times the sum of their covalent radii plus 0.1 Å, and hollows of different stacking aren't told apart. Wavenumbers are with the slab held still, so by the reduced mass the stretch of a bond to one of its atoms is too low, by up to about half where that atom is much the lighter. The layer is held still too, so the stretch of a heavy atom's bond to one of its light atoms can be several times too low. The layer's copies are spectators, and whatever the equation names is added to them. Every structure has that same count, which stay whole on the slab but are arranged anew, and its energy is taken against the layer alone, as its own search arranged it, which needn't be the lowest way. What is added can squeeze the spectators into the rest of a small cell, which can cost more than on a wide face at this coverage. Only a metal atom that is added, bare or in a complex, may bond to spectators, and not if one of its ligands is their like. Any other bond to one counts as another species, and so as another step. Whether such a layer would form, or last at a process's temperature, isn't tested here.", "the_layer_alone_in_rev-vdW-DF2": {"copies_by_their_bonds": {"C to 1 Ru (×2); O to 1 Ru; O to 2 Ru": 1, "O to 2 Ru (×2)": 1, "C to 1 Ru (×2); O to 1 Ru (×2)": 1}}, "known_errors": ["Against 9 binding energies of H, O and small molecules on Ru, Rh and Ir, derived from measurements, the mean absolute error was 0.33 eV (29% of the mean size) in rev-vdW-DF2, 0.49 (43%) in r²SCAN+rVV10, 0.33 (29%) in optB88-vdW and 0.29 (25%) in RPBE. In rev-vdW-DF2, all of them were too strong. RPBE's error is mostly that of NH₃ and two alkanes, which it binds too weakly or not at all. In rev-vdW-DF2, 7 differences between them of over 0.2 eV (0.61 on average) were 25% off, and 100% had the right sign. So rev-vdW-DF2 missed our pass mark (0.2 eV and 25%, with differences under 50% off and 85% right in sign). Trends between faces are barely tested. No measured case had a halogen, a precursor or a large ligand, or was on Mo or a compound.", "That check is of clean faces. Among spectators only two values were checked, water's binding among O on Ru and CO's barrier to burning among O on Rh (with 0.44 of a layer, against the measured 0.5), and the mean absolute error was 0.18 eV (20% of the mean size) in rev-vdW-DF2, 0.33 (37%) in r²SCAN+rVV10, 0.18 (21%) in optB88-vdW and 0.27 (30%) in RPBE. These are too few for a pass.", "A lower arrangement may exist. A fragment that is no step's reactant has seldom had such a start.", "Of 161 random states and tops on covered faces, a search twice as long from another seed found one lower by over 0.1 eV for 29 (18%), by 1.12 eV at most, and only a higher one for 25. It found one for 1 of the 2 that had none.", "In 14 random cases with no spin in the narrower cells, VASP's r²SCAN+rVV10 gave the saddles' heights over their two ends within 0.008 eV of this program's on average (1.0% of their mean size), and 0.04 eV at worst."], "search": "The learned potential PET-MAD relaxed 66 starts, and then 32 changes to the lowest. Some were set aside, as it broke up (15 starts); it bonded to a spectator (7 starts); a spectator broke up (1 start). Another learned potential relaxed the lowest again. DFT relaxed 4 of the proposed structures.", "reaction": "SiH4(g) → SiH3* + 0.5 H2(g)", "its_energy_eV": {"covered": {"rev-vdW-DF2": -2.83, "r²SCAN+rVV10": -3.22, "optB88-vdW": -2.52, "RPBE": -1.77, "range": "1.45 eV, 56% of their mean size (0.70 eV without RPBE)", "signs": "agree"}}, "in_rev-vdW-DF2": {"bonded": "Si to 3 Ru; H to 1 Ru (×2)", "bonds_to_the_slab_Å": {"Si1–Ru(s)": [2.35, 2.4, 2.45], "H2–Ru(s)": [1.71], "H4–Ru(s)": [1.73]}, "own_bonds_Å": {"Si1–H2": 1.8, "Si1–H3": 1.5, "Si1–H4": 1.75}, "bader_charge_e": 0.1, "bader_charges_e": {"Si1": 1.47, "H2": -0.34, "H3": -0.62, "H4": -0.41}, "work_function_eV": {"the_layer_alone": 4.04, "with_it": 4.36}, "wavenumbers_cm-1": "185 207 350 427 485 493 572 807 950 1579 1662 2101", "to_the_nearest_spectators_Å": ["H2–O(l) 2.98", "H4–O(l) 3.24", "Si1–H(l) 3.37"], "structure_Å": "Si1 0.00 0.00 1.38; H2 1.59 0.52 0.71; H3 0.45 0.27 2.78; H4 0.26 -1.73 1.51; Ru(s) 0.87 0.34 -0.83; Ru(s) -1.74 0.50 -0.11; Ru(s) -0.43 -1.92 -0.07; O(l) 4.47 0.57 1.50; O(l) 0.61 -4.93 1.91; H(l) 1.87 2.72 2.07"}, "notes": ["So that value says nothing of the layer's effect, and isn't given."], "run_times": ["a search for a fragment's layers with the learned potential PET-MAD (240 atoms): 7,437 s on 16 vCPUs (AMD EPYC).", "anneals by molecular dynamics, and relaxations with a learned potential, and not DFT (142 atoms): 126 s on one shared H100.", "relaxations with a learned potential, and not DFT, 2 runs (142 to 146 atoms): 3 s each on one shared H100.", "rev-vdW-DF2 relaxation of a slab in our DFT code, 8 runs (142 to 146 atoms): 330 to 1,510 s each on 16 vCPUs (AMD EPYC, Intel Xeon).", "rev-vdW-DF2 single point on a slab in our DFT code, with a search for lower electronic states, 4 runs (142 to 146 atoms): 78 to 1,455 s each on 16 vCPUs (AMD EPYC, Intel Xeon).", "a search for a fragment's poses with the learned potential PET-MAD (104 atoms): 414 s on 16 vCPUs (Intel Xeon).", "a search for a fragment's poses among spectators with the learned potential PET-MAD (146 atoms): 837 s on 16 vCPUs (Intel Xeon).", "r²SCAN+rVV10 single point on a slab in our DFT code, with a search for lower electronic states, 2 runs (142 to 146 atoms): 364 to 1,121 s each on 16 vCPUs (AMD EPYC, Intel Xeon).", "optB88-vdW single point on a slab in our DFT code, with a search for lower electronic states, 2 runs (142 to 146 atoms): 141 to 242 s each on 16 vCPUs (Intel Xeon).", "RPBE single point on a slab in our DFT code, with a search for lower electronic states, 2 runs (142 to 146 atoms): 64 to 121 s each on 16 vCPUs (AMD EPYC, Intel Xeon).", "rev-vdW-DF2 force constants of an adsorbate by finite differences in our DFT code (146 atoms): 1,012 s on 16 vCPUs (Intel Xeon)."]}